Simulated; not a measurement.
{"formula": "Li4NiTaO6", "space_group": "C2", "property": "a calculation that gave no result", "of": {"calculation": "magnetocrystalline anisotropy", "settings": {"functional": "r2SCAN", "self-consistent": false}}, "method": {"name": "magnetocrystalline anisotropy, for the crystal as relaxed in r²SCAN+U (U = 2.4 eV on Ni)", "program": "dft"}, "notes": ["The remaining notes are on the crystal's structure and ground state.", "In our tests on oxides, the gap in r²SCAN with a U missed measured ones by 0.5 eV on average, and was about as often too wide as too narrow.", "r²SCAN+U can choose the wrong magnetic order, or give one to a crystal that really has none."], "caution": "The crystal's structure or ground state is in some doubt; see the notes after the results.", "structure": {"cell": {"a": 5.017, "b": 8.864, "c": 5.058, "beta": 107.99}, "sites": [["Li", "2a", 0, 0, 0], ["Li", "2a", 0, 0.317, 0], ["Li", "2a", 0, 0.6822, 0], ["Li", "2b", 0, 0.1672, 0.5], ["Ni", "2b", 0, 0.8337, 0.5], ["Ta", "2b", 0, 0.5053, 0.5], ["O", "4c", 0.2311, 0.6615, 0.7384], ["O", "4c", 0.2405, 0.8404, 0.2793], ["O", "4c", 0.2432, 0.487, 0.2623]], "relaxed_in": "r²SCAN+U (U = 2.4 eV on Ni)", "starting_structure": "a calculated one from the Open Quantum Materials Database"}, "ground_state": {"method": "r²SCAN+U", "program": "dft", "energy_above_hull_meV_per_atom": 31, "magnetic_order": "antiferromagnetic", "kind_of_order_is_decided_in_this_method": false}, "notes_on_the_results": {"notes": ["The anisotropy is not settled, since second variation couldn't be solved, and self-consistent runs alone aren't made for an order of so low a symmetry. The finest k-mesh has 75 points, with a smearing of 0.05 eV.", "The remaining notes are on the crystal's structure and ground state.", "The magnetic order is undecided, since the lowest states are too close to rank with confidence.", "The gap depends on the order: in r²SCAN+U and on the same k-points, another state, with a net moment of 1.0 μB per formula unit, has a gap that is 0.17 eV narrower."]}, "run_times": {"this_calculation": ["r²SCAN single point with force-theorem magnetic anisotropy, stopped by an error (24 atoms, 75 k-points, spin-polarised): 90 s on 16 vCPUs (Intel Xeon).", "r²SCAN single point (24 atoms, 75 k-points, spin-polarised): 22 s on 16 vCPUs (Intel Xeon).", "pymatgen, Ewald sums of magnetic dipoles: 1 s on 4 vCPUs (AMD EPYC).", "Together these used 30 vCPU-minutes."]}}